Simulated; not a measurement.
{"formula": "RbSm3F10", "space_group": "Fm-3m", "property": "band gap under pressure", "method": {"name": "r²SCAN, from cells of slightly less and more volume with the shape and atoms relaxed, at 0 K", "program": "our DFT code", "known_error": "In our tests of r²SCAN on nine mostly stiff crystals without moments, the gap's dE/d ln V was on average 1.0 eV from the measured one and its dE/dP 7 meV per GPa, though a soft crystal's error per GPa can be many times that; none of those tests used our PAW files with 4f in the core."}, "notes": ["With 4f held in the core, the band edges are those of the other electrons, and the real crystal may have a 4f level between them.", "The remaining notes are on the crystal's structure and ground state.", "Sm is calculated as trivalent, with its 4f electrons held in the core, so their moment and levels are left out. Its PAW file is pslibrary's, regenerated with an added f projector that was set by agreement with VASP.", "Sm's empty 4f level may really lie below the conduction band, and narrow the gap.", "The gap in r²SCAN is usually too narrow, unless a real 4f level lies inside it."], "values": {"gap_slope_with_pressure_meV_per_GPa": -11.7, "gap_slope_with_log_volume_eV": 1.05, "least_direct_gap_slope_with_log_volume_eV": 1.05, "hydrostatic_bulk_modulus_GPa": 89.8}, "structure": {"cell": {"a": 11.871}, "sites": [["Rb", "8c", 0.25, 0.25, 0.25], ["Sm", "24e", 0.2604, 0, 0], ["F", "32f", 0.3892, 0.3892, 0.3892], ["F", "48h", 0, 0.1659, 0.1659]], "relaxed_in": "r²SCAN", "starting_structure": "a measured one from the Crystallography Open Database"}, "ground_state": {"method": "r²SCAN", "program": "our DFT code", "energy_above_hull_meV_per_atom": 0, "band_gap_eV": 7.5, "magnetic_order_without_4f_moments": "none"}, "notes_on_the_results": {"notes": ["With 2% less and more volume (steps of 0.02 in ln V), and the shape and atoms relaxed, the pressure changes by +1.87 and −1.72 GPa, which is a bulk modulus of 89.8 GPa.", "The r²SCAN gap changes by −24 meV when squeezed and by +18 meV when stretched, so dE/d ln V is 1.05 eV and dE/dP is −11.7 meV per GPa.", "The gap stays direct, so the least direct gap has nearly the same slope."]}, "run_times": {"this_property": ["Our DFT code, r²SCAN relaxation in a fixed cell, 3 runs (28 atoms, 5×5×5 k-mesh): from 10 s (3 steps) to 15 s (4 steps) on 16 vCPUs (AMD EPYC), summing to 37 s.", "Our DFT code, r²SCAN single point with band energies, 3 runs (28 atoms, 3×3×3 k-mesh, bands at 8 k-points): 10 to 14 s each on 4 vCPUs (AMD EPYC), summing to 34 s.", "Together these used 12 vCPU-minutes."]}}